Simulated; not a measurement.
{"formula": "Y4In5Ga2", "space_group": "P2/m", "property": "plasma frequency and Fermi velocity", "method": {"name": "r²SCAN", "program": "The DFT code and BoltzTraP2 26.3.1", "known_error": "In our tests on 28 metals, its plasma frequencies missed the measured ones by 13% in the median and were mostly too high, most of all in the magnets Fe and FeSn, at 1.7 and 2.6 times the measured."}, "notes": ["BoltzTraP2 interpolated the bands from 558 irreducible k-points. The sums over the Fermi surface are at 300 K, without spin–orbit coupling. The plasma frequency is Drude's, unscreened. All electrons are taken to have one mean free path λ, which isn't calculated. Correlations that make electrons heavier are left out."], "structure": {"cell": {"a": 7.799, "b": 3.765, "c": 9.31, "beta": 93.36}, "sites": [["Y", "2m", 0.2619, 0, 0.5814], ["Y", "2m", 0.2999, 0, 0.1403], ["In", "1b", 0, 0.5, 0], ["In", "2n", 0.051, 0.5, 0.3327], ["In", "2n", 0.3525, 0.5, 0.8624], ["Ga", "2n", 0.4256, 0.5, 0.3739]], "relaxed_in": "r²SCAN", "starting_structure": "a calculated one from the Alexandria database"}, "values": {"plasma_frequency_eV": 3.61, "rms_fermi_velocity_1e5_m_per_s": 4.94, "resistivity_times_mean_free_path_1e-16_ohm_m2": 19.6, "lowest_plasma_frequency_eV": 2.5, "highest_plasma_frequency_eV": 4.7, "resistivity_times_mean_free_path_along_best_axis_1e-16_ohm_m2": 12.0, "resistivity_times_mean_free_path_along_worst_axis_1e-16_ohm_m2": 36.6}, "ground_state": {"method": "r²SCAN", "program": "dft", "energy_above_hull_meV_per_atom": 68, "magnetic_order": "none"}, "notes_on_the_results": {"notes": ["The plasma frequency is 4.70 eV along b, 3.28 at 3° from the normal to the bc plane and 2.50 at 3° from c, with a root mean square of 3.61. On their own k-mesh, these sums have 0.51 states per eV and atom at the Fermi level.", "The resistivity times λ is 12.0 × 10⁻¹⁶ Ω m² along b, 23.9 at 5° from the normal to the bc plane and 36.6 at 5° from c, with a harmonic mean of 19.6."]}, "run_times": {"this_property": ["r²SCAN single point with band energies, 5 runs (11 atoms, 160 k-points): from 13 s (bands at 202 k-points) to 29 s (bands at 558 k-points) on 16 vCPUs (AMD EPYC), summing to 1.7 min.", "BoltzTraP2, band interpolation and Boltzmann transport, 3 runs (11 atoms): from 3 s (8 bands, 80 irreducible k-points) to 4 s (9 bands, 558 irreducible k-points) on 4 vCPUs (AMD EPYC), summing to 10 s.", "Together these used 28 vCPU-minutes."]}}